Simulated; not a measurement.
{"formula": "Li3Ca3Bi2Sb", "space_group": "P-62m", "property": "refractive index and optical absorption", "method": {"name": "r²SCAN+rVV10 by independent particles, moved to HSE06's gap, without excitons, local fields, phonons or spin–orbit coupling", "program": "dft", "known_error": "In our tests on 54 crystals with direct gaps over 1.2 eV, it missed the refractive index measured below the gap by 3% on average, while Abbe numbers were about a quarter too high, and absorption near the edge was often only half the measured."}, "notes": ["If p, d or f levels of Bi and Sb form a band edge, spin–orbit coupling mixes them, which can shrink the spread between polarisations.", "The onsets share the error of HSE06's gap. In our tests on 56 compounds of Tl, Pb or Bi, HSE06 without spin–orbit coupling missed the measured gap by 0.5 eV on average, and was usually too wide.", "The remaining notes are on the crystal's structure and ground state.", "Without spin–orbit coupling, the gap in r²SCAN+rVV10 of a compound of Pb, Bi or Po can be far wider than the real one, as it is in PbTe and Bi₂Te₃.", "With spin–orbit coupling a gap in r²SCAN+rVV10 is usually too narrow, so it needn't be nearer the real one than the gap without."], "caution": "Some of these results are doubtful; see the notes after them.", "values": {"refractive_index_at_long_wavelengths": 3.12, "electronic_permittivity": 9.74, "refractive_index_at_589_nm": 3.95, "refractive_index_at_589_nm_by_polarisation": {"across c": 4.08, "along c": 3.7}, "birefringence_at_long_wavelengths": 0.021, "birefringence_at_589_nm": 0.379, "abbe_number": null, "onset_of_direct_absorption_at_1_per_μm_eV": 1.5, "onset_above_band_gap_eV": 0.1, "onset_of_direct_absorption_at_10_per_μm_eV": 2.38, "direct_absorption_at_589_nm_per_μm": 2.2, "efficiency_of_an_ideal_solar_cell_0.5_μm_thick_by_direct_absorption_percent": 27.4}, "structure": {"cell": {"a": 7.634, "c": 4.594}, "sites": [["Li", "3f", 0.233, 0, 0], ["Ca", "3g", 0.5795, 0, 0.5], ["Bi", "2c", "1/3", "2/3", 0], ["Sb", "1b", 0, 0, 0.5]], "relaxed_in": "r²SCAN+rVV10", "starting_structure": "a calculated one from the Alexandria database"}, "ground_state": {"method": "r²SCAN+rVV10", "program": "dft", "energy_above_hull_meV_per_atom": 11, "magnetic_order": "none"}, "notes_on_the_results": {"notes": ["Every transition is moved up by 0.17 eV, which makes the least direct gap 1.40 eV, as in HSE06. That is also its band gap.", "The transition across r²SCAN+rVV10's least direct gap, at Γ, is allowed: its Kane energy 2|p|²/m is 2.02 eV, as a mean over polarisations (0.00 across c and 6.1 along c).", "Some polarisation reaches 1 per μm at 1.41 eV, and at 2.29 eV all of them do, a spread of 0.87 eV. By axis, it is first reached at 2.29 eV across c and 1.41 eV along c.", "Up to 8 eV, the mean ε₂, smoothed by 0.1 eV, has peaks of 18 at 2.7 eV and 20 at 3.5 eV.", "Light of 589 nm lies above the direct gap, so the index there is the real part of a complex one, which we haven't tested and which can change fast with the wavelength. The mean index rises by 1.8235 from 656 to 486 nm, for an Abbe number of 1.6, which doesn't count, since the crystal absorbs at or near those wavelengths.", "Sunlight (AM1.5G) offers 33.0 mA/cm² above the band gap of 1.40 eV, of which a film 500 nm thick on a mirror, with no reflection at its front, absorbs 27.1. With only the radiative loss of a perfect absorber with that gap, a film's efficiency would be 27.4%.", "Spin–orbit coupling, which is left out, narrows the least direct gap by 0.45 eV, and may move the onsets by as much. The absorption at 589 nm could then be much stronger. A solar cell's efficiency could be far from this one."]}, "run_times": {"this_property": ["HSE06 single point with band energies (9 atoms, 96 k-points, bands at 2 k-points): 45 s on 16 vCPUs (Intel Xeon).", "r²SCAN+rVV10 single point with independent-particle optics (9 atoms, 96 k-points, 100 bands, k·p interpolation between the k-points): 61 s on 4 vCPUs (Intel Xeon).", "r²SCAN+rVV10 single point with independent-particle optics (9 atoms, 96 k-points, 1 k-point for the optics, 30 empty bands): 30 s on 4 vCPUs (Intel Xeon).", "Together these used 18 vCPU-minutes."]}}